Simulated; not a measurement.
{"formula": "La2CuAl", "space_group": "P2_1/m", "property": "orbital make-up of the electronic states", "method": {"name": "r²SCAN, with Löwdin's projections of the states", "program": "our DFT code", "known_error": "In our tests on 61 crystals, our DFT code and VASP agreed within 0.05 eV on a centre and 1 point on a share nine times in ten, but another choice of orbitals often changes a share by 10 to 60% of itself, and typically moves a centre by 0.1 eV, or by 0.3 for an early metal's d and 0.7 for a metal's p."}, "notes": ["Our DFT code projects the states on free atoms' orbitals, made orthogonal by Löwdin's method, and our own script averages over energy, so counts and shares are approximate.", "A shell's centre is the mean energy of the middle 80% of its filled states, over all its element's atoms, and its marks are the means around their 10% and 90% points. Its count includes its share of the bonds, so a formally empty shell has one too.", "Energies are from the Fermi level, and states are counted down to −12 eV, or −17 for La 5d and Al 3p. A shell may have gaps between its marks, so its centre is a mean and needn't be a level. Weight in a distant band can pull a mark far out, and the centre too.", "Densities of states are of both spins, and are converged to about 5%, except beside narrow peaks and in dips. Those at the Fermi level are averaged over about 0.1 eV, so beside a steep edge they take in its tail.", "The rest of the states lies in shells that aren't named, such as most elements' outer s, or in no orbital, as between the atoms. Most metals' empty p shells aren't projected on, so their neighbours' counts and shares take in part of that weight.", "The d shell of La is wide enough to take in part of the neighbours' states, so its weight in the filled states and at the Fermi level can be too high.", "The f shell of La is empty in the free atom, so its count is mixed in from other states, and its weight in the filled states and at the Fermi level depends much on the projection."], "values": {"filled_shells": {"La 5d": {"electrons_per_atom": 2.3, "centre_eV": -1.46, "lower_mark_eV": -4.2, "upper_mark_eV": -0.3}, "La 4f": {"electrons_per_atom": 0.1, "centre_eV": -1.26, "lower_mark_eV": -3.7, "upper_mark_eV": -0.2}, "Cu 3d": {"electrons_per_atom": 9.7, "centre_eV": -3.39, "lower_mark_eV": -3.7, "upper_mark_eV": -3.0}, "Al 3p": {"electrons_per_atom": 2.3, "centre_eV": -1.71, "lower_mark_eV": -3.8, "upper_mark_eV": -0.5}}, "states_at_the_fermi_level_per_eV_per_atom": 0.52, "mean_states_per_eV_per_atom_in_ranges_from_the_fermi_level": {"−1.5 to 0 eV": 0.87, "−0.3 to 0 eV": 0.61, "0 to 0.3 eV": 0.69, "0 to 1.5 eV": 1.02}, "shares_at_the_fermi_level_percent": {"La 5d": 62, "Al 3p": 16, "La 4f": 6, "Cu 3d": 3, "the rest": 13}, "states_at_the_fermi_level_per_eV_per_atom_of_its_element": {"La 5d": 0.64, "La 4f": 0.065, "Cu 3d": 0.06, "Al 3p": 0.33}}, "structure": {"cell": {"a": 5.496, "b": 4.479, "c": 8.821, "beta": 97.12}, "sites": [["La", "2e", 0.2238, 0.25, 0.4395], ["La", "2e", 0.7333, 0.25, 0.908], ["Cu", "2e", 0.1819, 0.25, 0.7853], ["Al", "2e", 0.6895, 0.25, 0.2634]], "relaxed_in": "r²SCAN", "starting_structure": "a calculated one from the Alexandria database"}, "ground_state": {"method": "r²SCAN", "program": "our DFT code", "energy_above_hull_meV_per_atom": 27, "magnetic_order": "none"}, "notes_on_the_results": {"notes": ["Within 1.5 eV of the Fermi level the density of states, per eV and atom and averaged over about 0.1 eV, is highest (1.47) at the upper end of that range. Within 1.5 eV of the Fermi level it is lowest (0.51) at −0.05 eV."]}, "run_times": {"this_property": ["Our DFT code, r²SCAN single point with density of states (8 atoms, 224 k-points, 1,440-point k-mesh for the density of states): 28 s on 16 vCPUs (AMD EPYC)."]}}